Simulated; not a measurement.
{"formula": "CsCuPaS4", "space_group": "P2_1/m", "property": "relaxed structure and formation energy", "method": {"name": "r²SCAN+rVV10", "program": "dft", "known_error": "On compounds of Pa to Cm in our tests, with or without rVV10, it missed over 50 measured formation enthalpies by 0.07 to 0.08 eV per atom and 147 volumes by 2.2% on average. Its competing phases and elements may have used any of our builds. Put on one zero, their energies agreed within 0.13 meV per atom in nine of ten, but about one magnetic run in fifty ended in another state."}, "notes": ["A learned potential took the relaxation's first steps, and DFT finished it. No distortion of lower symmetry was looked for, except any that an order of spins or orbitals brings, so the crystal may be unstable against one.", "The values with spin–orbit coupling rest on a further run, with no atom moved. All the others leave it out. With Pa to Cm we haven't tested the coupling's effect on the formation energy against measurement, and it can differ much between functionals and between programs.", "The hull is built from a list of measured and predicted phases of these elements, in the same method. Most of those were relaxed by a learned potential and then loosely by DFT, which in a few left the potential's cell as it was.", "In our tests the cohesive energies of 22 transition metals missed by 0.4 eV per atom on average, and a compound carries its elements' errors in proportion.", "In our tests the cohesive energies of Th to Cm missed by up to 1 eV per atom.", "The states at the Fermi level are averaged over about 0.1 eV.", "A label such as S1 counts that element's sites, in the structure's order.", "The formation energy is relative to bcc Cs, fcc Cu, tetragonal Pa and orthorhombic S₈.", "Our list of phases has no other structure of this formula, so none was compared.", "Few compounds of Pa have been made, so a missing competing phase is likelier than usual.", "Protactinium has no stable isotope, so this crystal is radioactive."], "values": {"formation_energy_eV_per_atom": -1.378, "energy_above_hull_meV_per_atom": 24, "cohesive_energy_eV_per_atom": 4.82, "band_gap_eV": 0.0, "states_at_fermi_level_per_eV_per_atom": 0.12, "unenhanced_sommerfeld_coefficient_mJ_per_K2_per_mol_of_atoms": 0.27, "density_g_per_cm3": 5.45, "volume_Å3_per_atom": 24.18, "magnetic_order": "none", "formation_energy_with_spin_orbit_eV_per_atom": -1.385, "band_gap_with_spin_orbit_eV": 0.0, "states_at_fermi_level_with_spin_orbit_per_eV_per_atom": 0.12, "dimensions_of_bonding": 3, "is_polar": false, "nearest_neighbours_Å": {"Cu–S": 2.24, "Pa–S": 2.56, "Cs–S": 3.32}, "neighbours": {"Cs": "8 S at 3.32 to 3.62 Å [1 more S at 4.35 Å]", "Cu": "4 S (2 at 2.24, 1 at 2.25 and 1 at 2.26 Å) and 1 Pa at 3.11 Å [CuS₄, with angles of 86, 107, 111 and 121°]", "Pa": "8 S at 2.56 to 3.04 Å and 1 Cu at 3.11 Å", "S1": "1 Cu at 2.25 Å, 1 Pa at 2.56 Å and 3 Cs (2 at 3.32 and 1 at 3.49 Å)", "S2": "1 Cu at 2.26 Å, 3 Pa (1 at 2.68 and 2 at 3.04 Å) and 1 Cs at 3.59 Å", "S3": "1 Cu at 2.24 Å, 1 S at 2.65 Å, 2 Pa at 2.79 and 2.83 Å and 2 Cs at 3.57 and 3.62 Å"}, "shortest_distances_of_other_pairs_Å": {"Cs–Cu": 3.96}, "lowest_mixture_of_other_formulas": [{"formula": "CsPaS3", "space_group": "Pm-3m", "share_of_atoms": 0.714, "formation_energy_eV_per_atom": -1.846, "structure_is_from": "Alexandria"}, {"formula": "CuS", "space_group": "R-3m", "share_of_atoms": 0.286, "formation_energy_eV_per_atom": -0.291, "structure_is_from": "our own calculations"}], "energy_above_that_mixture_meV_per_atom": 24}, "structure": {"cell": {"a": 6.576, "b": 5.71, "c": 9.439, "beta": 107.25}, "sites": [["Cs", "2e", 0.2269, 0.25, 0.0444], ["Cu", "2e", 0.7607, 0.25, 0.6618], ["Pa", "2e", 0.2653, 0.25, 0.5564], ["S", "2e", 0.5489, 0.25, 0.81], ["S", "2e", 0.5689, 0.25, 0.4198], ["S", "4f", 0.0174, 0.5182, 0.6886]], "relaxed_in": "r²SCAN+rVV10", "before_relaxation": {"source": "a calculated one from the Alexandria database", "space_group": "P2_1/m", "cell": {"a": 6.731, "b": 5.625, "c": 9.683, "beta": 105.83}, "sites": [["Cs", "2e", 0.2382, 0.25, 0.0456], ["Cu", "2e", 0.7494, 0.25, 0.6609], ["Pa", "2e", 0.2662, 0.25, 0.5541], ["S", "2e", 0.532, 0.25, 0.8025], ["S", "2e", 0.5738, 0.25, 0.4237], ["S", "4f", 0.0106, 0.5156, 0.6832]]}}, "notes_on_the_results": {"notes": ["Through its 4 S, Cu shares edges with 4 Pa. Through its 8 S, Pa shares edges with 4 Cu and 4 Pa, and corners with 2 Pa. That count leaves out Cs.", "The CuS in the mixture lies 8 meV per atom below a measured form, which is in space group P6_3/mmc (COD 9009723).", "No lower state came from starting with parallel spins. The first, coarse run had moments, which died in the relaxation.", "Its electrons could fill whole bands, but these overlap the next by at least 1.32 eV."]}, "run_times": {"relaxation_and_ground_state": ["The learned potential PET-MAD, first guess at the structure, which DFT may not use (14 atoms): 12 s on 4 vCPUs (Intel Xeon).", "r²SCAN+rVV10 single point (14 atoms, 24 k-points, spin-polarised): 28 s on 4 vCPUs (Intel Xeon).", "r²SCAN+rVV10 single point, 4 runs (14 atoms): from 11 s (96 k-points, light settings) to 21 s (270 k-points) on 16 vCPUs (Intel Xeon), summing to 60 s.", "r²SCAN+rVV10 relaxation, 2 runs (14 atoms, 120 k-points, spin-polarised, 7 steps): 44 to 57 s each on 16 vCPUs (Intel Xeon).", "r²SCAN+rVV10 single point with band energies (14 atoms, 144 k-points, bands at 216 k-points): 21 s on 16 vCPUs (Intel Xeon).", "r²SCAN+rVV10 single point with density of states (14 atoms, 75 k-points, 600-point k-mesh for the density of states): 21 s on 16 vCPUs (Intel Xeon).", "r²SCAN+rVV10+SOC single point with density of states (14 atoms, 75 k-points, 600-point k-mesh for the density of states): 72 s on 16 vCPUs (Intel Xeon).", "Together these used 76 vCPU-minutes."]}}